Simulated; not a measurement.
{"formula": "C12H14CuF3O2", "space_group": "P-1", "property": "band gap", "method": {"name": "HSE06, without phonons or spin–orbit coupling, but for the values that name the coupling", "program": "dft", "known_error": ""}, "notes": ["Coordinates of k are in the reciprocal axes of the conventional cell.", "The remaining notes are on the crystal's structure and ground state.", "r²SCAN binds monovalent Cu in oxides too weakly against divalent Cu and the metal, by about 0.1 eV for each Cu atom in our test against measurement. So it makes Cu₂O unstable against CuO and Cu, though the real one is stable."], "structure": {"cell": {"a": 6.559, "b": 10.511, "c": 10.425, "alpha": 102.95, "beta": 106.94, "gamma": 110.05}, "sites": [["Cu", "2i", 0.1017, 0.3318, 0.3563], ["H", "2i", 0.002, 0.5802, 0.9055], ["H", "2i", 0.1111, 0.0186, 0.3725], ["H", "2i", 0.1539, 0.6807, 0.1035], ["H", "2i", 0.1455, 0.1624, 0.8786], ["H", "2i", 0.1371, 0.9764, 0.6016], ["H", "2i", 0.2389, 0.2248, 0.7522], ["H", "2i", 0.1689, 0.0151, 0.0909], ["H", "2i", 0.2746, 0.4763, 0.8301], ["H", "2i", 0.3149, 0.9383, 0.1987], ["H", "2i", 0.3993, 0.1538, 0.8582], ["H", "2i", 0.4393, 0.0195, 0.0911], ["H", "2i", 0.4563, 0.7439, 0.6968], ["H", "2i", 0.4878, 0.3517, 0.1236], ["H", "2i", 0.4532, 0.5143, 0.1726], ["C", "2i", 0.0444, 0.8744, 0.7408], ["C", "2i", 0.0671, 0.8141, 0.8324], ["C", "2i", 0.0664, 0.9918, 0.6837], ["C", "2i", 0.0964, 0.6823, 0.9955], ["C", "2i", 0.1418, 0.8086, 0.9742], ["C", "2i", 0.2223, 0.1424, 0.8009], ["C", "2i", 0.2735, 0.9533, 0.0958], ["C", "2i", 0.2951, 0.6342, 0.4708], ["C", "2i", 0.3343, 0.5147, 0.6501], ["C", "2i", 0.3493, 0.7776, 0.445], ["C", "2i", 0.3677, 0.639, 0.6113], ["C", "2i", 0.4239, 0.5347, 0.8063], ["O", "2i", 0.1895, 0.5255, 0.3542], ["O", "2i", 0.2325, 0.3858, 0.5614], ["F", "2i", 0.1536, 0.7755, 0.3546], ["F", "2i", 0.4394, 0.8934, 0.566], ["F", "2i", 0.507, 0.8011, 0.3841]], "relaxed_in": "r²SCAN+rVV10", "starting_structure": "a measured one from the Crystallography Open Database"}, "values": {"band_gap_eV": 3.45, "gap_type": "indirect, but nearly direct", "valence_top_at": "zone-boundary point k = (0, 0.5, −0.5)", "conduction_bottom_at": "zone-boundary point k = (0, 0, 0.5)", "least_direct_gap_eV": 3.47, "least_direct_gap_at": "zone-boundary point k = (0, 0.5, −0.5)", "band_gap_with_spin_orbit_eV": 3.44}, "ground_state": {"method": "r²SCAN+rVV10", "program": "dft", "energy_above_hull_meV_per_atom": 259, "band_gap_eV": 2.41, "magnetic_order": "none"}, "notes_on_the_results": {"notes": ["The gap with spin–orbit coupling is HSE06's, less the 0.01 eV that the coupling takes from the gap in r²SCAN on this structure.", "The remaining notes are on the crystal's structure and ground state.", "Its volume ends 9% smaller than in the measured structure from which it began. The calculation leaves out thermal and zero-point expansion."]}, "run_times": {"this_property": ["HSE06 single point with band energies (64 atoms, 18 k-points, bands at 6 k-points): 22 s on 32 vCPUs (AMD EPYC).", "r²SCAN single point, 2 runs (64 atoms): 27 s (72 k-points) and 31 s (18 k-points) on 16 vCPUs (Intel Xeon).", "r²SCAN single point with band energies, 2 runs (64 atoms, 18 k-points): 16 s (bands at 15 k-points) and 33 s (bands at 53 k-points) on 16 vCPUs (Intel Xeon).", "r²SCAN+SOC single point with band energies (64 atoms, 18 k-points, with a search for the band edges over many further k-points): 21 s on 16 vCPUs (AMD EPYC).", "Together these used 46 vCPU-minutes.", "Of these, the runs added for a study of the band edges with spin–orbit coupling (methods run: r²SCAN, r²SCAN+SOC) used 34 vCPU-minutes.", "A calculation may also rest on runs that weren't added for it."]}}